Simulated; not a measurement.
{"formula": "RbSnPSe4", "space_group": "P2_1/m", "property": "orbital make-up of the electronic states", "method": {"name": "r²SCAN+rVV10, with Löwdin's projections of the states", "program": "our DFT code", "known_error": "In our tests on 61 crystals, our DFT code and VASP agreed within 0.05 eV on a centre and 1 point on a share nine times in ten, but another choice of orbitals often changes a share by 10 to 60% of itself, and typically moves a centre by 0.1 eV, or by 0.3 for an early metal's d and 0.7 for a metal's p."}, "notes": ["Our DFT code projects the states on free atoms' orbitals, made orthogonal by Löwdin's method, and our own script averages over energy, so counts and shares are approximate.", "A shell's centre is the mean energy of the middle 80% of its filled states, over all its element's atoms, and its marks are the means around their 10% and 90% points. Its count includes its share of the bonds, so a formally empty shell has one too.", "Energies are from the valence-band top, and states are counted down to −17 eV. A shell may have gaps between its marks, so its centre is a mean and needn't be a level. Weight in a distant band can pull a mark far out, and the centre too.", "The shares of the highest filled and the lowest empty state are means over any states that are degenerate with them. Those within 0.3 eV can differ, since a flatter band nearby can outweigh that state.", "The rest of the states lies in shells that aren't named, such as most elements' outer s, or in no orbital, as between the atoms. Most metals' empty p shells aren't projected on, so their neighbours' counts and shares take in part of that weight.", "These states are calculated without spin–orbit coupling, which would split Rb 4p, Se 4p and Sn 5p.", "The remaining notes are on the crystal's structure and ground state.", "The gap in r²SCAN+rVV10 is typically 20 to 30% too narrow, by our tests."], "structure": {"cell": {"a": 6.673, "b": 6.941, "c": 9.349, "beta": 109.44}, "sites": [["Rb", "2e", 0.2181, 0.25, 0.4288], ["Sn", "2e", 0.2642, 0.25, 0.9654], ["P", "2e", 0.6975, 0.25, 0.8125], ["Se", "2e", 0.8913, 0.25, 0.0571], ["Se", "2e", 0.9014, 0.25, 0.6704], ["Se", "4f", 0.512, 0.0041, 0.2342]], "relaxed_in": "r²SCAN+rVV10", "starting_structure": "a calculated one, made by putting other elements into a structure from the Materials Project or the Crystallography Open Database and relaxing it with the learned potential PET-OMat"}, "values": {"filled_shells": {"Rb 4p": {"electrons_per_atom": 6.0, "centre_eV": -10.89, "lower_mark_eV": -11.0, "upper_mark_eV": -10.8}, "Sn 5s": {"electrons_per_atom": 1.9, "centre_eV": -5.22, "lower_mark_eV": -7.5, "upper_mark_eV": -0.4}, "Sn 5p": {"electrons_per_atom": 1.6, "centre_eV": null, "lower_mark_eV": null, "upper_mark_eV": -1.5}, "P 3p": {"electrons_per_atom": 2.9, "centre_eV": null, "lower_mark_eV": null, "upper_mark_eV": -4.2}, "Se 4p": {"electrons_per_atom": 4.5, "centre_eV": -2.35, "lower_mark_eV": -6.0, "upper_mark_eV": -0.6}}, "shares_within_0.3_eV_of_the_valence_band_top_percent": {"Se 4p": 74, "Sn 5s": 19, "Sn 5p": 1, "P 3p": 1, "the rest": 4}, "shares_within_0.3_eV_of_the_conduction_band_bottom_percent": {"Se 4p": 46, "Sn 5p": 17, "P 3p": 3, "the rest": 34}, "shares_of_the_highest_filled_state_percent": {"Se 4p": 74, "Sn 5s": 21, "P 3p": 2, "the rest": 3}, "shares_of_the_lowest_empty_state_percent": {"Se 4p": 38, "Sn 5p": 28, "P 3p": 3, "the rest": 30}}, "ground_state": {"method": "r²SCAN+rVV10", "program": "our DFT code", "energy_above_hull_meV_per_atom": 43, "magnetic_order": "none"}, "notes_on_the_results": {"notes": ["Part of Sn 5p lies far down, among the s bands, which pull its lower mark down to −11.6 eV, and can pull its centre too, which comes out at −3.52 eV, so neither is given as a value.", "Part of P 3p lies far down, among the s bands, which pull its lower mark down to −13.1 eV, and can pull its centre too, which comes out at −6.87 eV, so neither is given as a value.", "The highest energy at which Rb 4p holds most of the states is −10.80 eV, and the next band begins 1.35 eV above that."]}, "run_times": {"this_property": ["Our DFT code, r²SCAN+rVV10 single point with density of states (14 atoms, 48 k-points, 504-point k-mesh for the density of states): 42 s on 16 vCPUs (Intel Xeon)."]}}